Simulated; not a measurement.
{"material": "amorphous SiO₂/largely crystalline HfO₂ with an oxide layer of 75% Sr and 25% B", "family": "dipole layers between amorphous silica and largely crystalline hafnia", "design": {"dopant": "B", "codopant": "Sr", "share": 75}, "added_cations_1e14_per_cm2": {"B": 1.81, "Sr": 5.44}, "method": "Learned potentials made this structure. NEP89 quenched the two films, and PET-MAD relaxed them, and then, with every mass set to 25 u, melted the middle of the stack at 5000 K, held it at 3200 K for 4.5 ps, cooled it to 1400 K in 9 ps and then to 100 K, and relaxed it. r²SCAN at 500 eV (PAW, Γ point, dipole correction) then relaxed it for up to 12 steps, towards 0.12 eV/Å. Atoms tagged 0 stayed where the potentials put them, and those tagged 2 moved as one body. The undoped stacks' and crystalline oxides' values were calculated beforehand in the DFT code, with the same PAW files. A threshold shift is the vacuum step of a blank, which is the same stack with a layer of HfO₂, less this stack's.", "check_against_measurements": "This method missed its check: for six elements, differences between mean shifts were 0.32 V off, where 0.25 was allowed and predicting no change gives 0.44. That supports a large change's direction, and not its size. The other quantities are unchecked. No measured shift was compared for B. Measured with Sr alone, in other stacks: the most negative of five caps of unknown dose (Kirsch et al., Applied Physics Letters, 2008), whose shifts were 0.25 to 0.6 V in size (Sivasubramani et al., VLSI Symposium 2007).", "limits": "There is no silicon channel, gate metal or fixed charge, and the layer was put at the interface by hand. The potentials have no explicit long-range electrostatics. PET-MAD's energies favour large dipoles more than r²SCAN's do, so it probably exaggerates differences between layers. The slab's free faces can set its gap. The melt's height is fixed by an assumed volume for each oxide, which the added thickness mostly repeats.", "note": "This is one small glass. Its step scatters from glass to glass by 0.6 to 1.2 V, depending on the layer, so only the mean of many is a prediction. A state's shares are as the DFT code divides it among the atoms, and another division would give other shares.", "zero_of_the_shifts": "The blank only adds HfO₂ to HfO₂, which should shift nothing, yet its vacuum step lies 0.26 ± 0.05 V from that of the stack with no layer, for an unknown cause. So the zero of these shifts is unsure by about that much, and those from the blank were mostly more negative than the measured ones.", "threshold_shift_of_all_cells_V": {"mean": -0.932, "standard_error": 0.089, "cells": 127, "mean_from_the_stack_with_no_layer": -0.661}, "r2SCAN": {"vacuum_step_hafnia_less_silica_eV": 0.043, "slab_gap_eV": 4.259, "highest_filled_state_shares": {"O": 0.93, "Si": 0.0, "Hf": 0.06, "Sr": 0.01, "B": 0.0}, "lowest_empty_state_shares": {"O": 0.68, "Si": 0.21, "Hf": 0.01, "Sr": 0.09, "B": 0.01}, "threshold_shift_V": -1.631, "largest_force_left_eV_per_angstrom": 0.083, "dopants": {"B": {"effective_coordination_number": 2.83, "oxygen_bond_angstrom": 1.372, "share_of_its_oxygens_on_Si": 0.33, "share_of_its_oxygens_on_Hf": 0.33}, "Sr": {"effective_coordination_number": 4.97, "oxygen_bond_angstrom": 2.498, "share_of_its_oxygens_on_Si": 0.54, "share_of_its_oxygens_on_Hf": 0.42}}, "Si_O_Si_bridges": 46, "oxygens_on_one_Si": 6, "O_O_bonds": 0}, "structure_from_the_learned_potentials": {"cell_angstrom": [10.5, 10.5, 29.0], "elements": "O Si O O Si O O O O O O O Si Si O O Si Si O O Si O O O O O O Si Si O Si Si O Si Si Si O Si O O O Si Si O O O O O Si Si O O Si Si O O O O O O Si O O O O Si O O O O Si O O O O Hf O O Hf O O O O O O O Hf O O O O O O Hf O O O O Hf O O O Hf Hf O O Hf Hf O O O O O O O O Hf O Hf O Hf Hf O Hf O Hf O Hf O Hf Hf O Hf O O Hf O Hf Hf O O Hf O Hf O O Sr O O O Sr O O O Sr Sr Sr B B O Sr", "tags": "11101010001001110000010010011111101100010101111100010010000101001011001012222211221111222121212211221211112221111112122212222121211121212221121111111111111111111", "positions_angstrom": [[1.602, 2.9, 9.58], [4.18, 4.867, 14.656], [10.214, 2.312, 11.435], [10.174, 3.996, 5.257], [4.276, 0.935, 10.385], [6.128, 1.006, 5.735], [5.791, 1.532, 10.33], [4.032, 7.667, 8.358], [0.287, 7.834, 7.573], [8.171, 8.088, 7.923], [3.216, 1.152, 11.518], [9.475, 1.37, 5.648], [5.433, 10.312, 6.629], [3.187, 3.269, 9.224], [10.046, 8.495, 9.866], [9.55, 10.11, 11.559], [9.619, 8.668, 8.323], [2.504, 10.096, 6.891], [2.319, 4.42, 5.636], [2.261, 8.677, 6.089], [0.765, 8.012, 6.029], [7.021, 7.164, 10.019], [1.303, 0.606, 6.518], [10.314, 9.224, 5.418], [8.645, 7.748, 12.087], [5.412, 8.695, 6.312], [7.575, 3.194, 5.559], [2.139, 7.636, 11.954], [4.858, 7.759, 13.591], [3.765, 4.043, 10.53], [7.151, 8.027, 11.416], [8.16, 0.349, 11.153], [10.142, 4.425, 9.931], [4.936, 7.294, 7.054], [3.158, 4.554, 11.941], [0.628, 3.469, 10.758], [6.409, 2.52, 7.861], [6.594, 1.3, 8.923], [6.242, 6.45, 7.501], [3.754, 1.776, 9.0], [8.523, 5.543, 8.481], [10.111, 8.418, 11.562], [10.264, 0.127, 6.302], [7.059, 9.652, 11.247], [1.563, 4.015, 11.975], [3.529, 9.559, 18.115], [8.065, 0.976, 9.613], [3.321, 8.209, 13.08], [9.132, 2.937, 5.966], [0.816, 5.0, 5.889], [6.099, 10.469, 8.112], [2.52, 8.116, 10.43], [6.217, 2.586, 6.236], [9.75, 4.507, 8.355], [2.93, 6.125, 12.006], [9.269, 3.171, 7.57], [0.504, 5.069, 7.487], [4.152, 6.164, 6.178], [0.719, 6.55, 5.325], [4.465, 9.819, 10.08], [3.755, 4.588, 6.408], [4.038, 4.023, 13.209], [2.544, 9.824, 8.483], [3.454, 4.271, 7.972], [1.071, 9.055, 12.301], [7.463, 6.754, 8.494], [4.879, 4.149, 15.928], [5.913, 7.582, 12.34], [3.888, 0.28, 6.488], [4.923, 3.544, 5.91], [3.473, 8.786, 9.366], [9.679, 10.195, 7.765], [8.862, 9.908, 17.756], [2.683, 2.432, 21.723], [10.458, 2.424, 21.918], [4.088, 7.674, 22.213], [2.716, 0.675, 23.674], [7.967, 0.676, 23.674], [10.356, 4.25, 18.299], [4.864, 6.277, 14.302], [10.451, 5.92, 21.922], [7.961, 4.175, 23.688], [1.282, 7.78, 19.928], [8.591, 5.245, 17.801], [3.412, 5.626, 18.013], [3.182, 7.614, 16.505], [9.334, 4.171, 22.213], [2.712, 4.172, 23.683], [0.277, 0.669, 23.732], [1.216, 0.49, 19.422], [2.675, 5.918, 21.726], [5.344, 8.824, 14.658], [7.925, 5.918, 21.727], [7.69, 5.784, 19.443], [7.934, 2.434, 21.727], [10.458, 9.419, 21.914], [9.05, 0.712, 20.053], [3.867, 7.606, 19.918], [1.425, 2.423, 23.305], [7.964, 7.672, 23.678], [6.443, 2.693, 17.607], [5.523, 7.678, 23.743], [4.545, 7.633, 17.994], [2.431, 2.483, 19.637], [0.555, 6.942, 11.773], [9.05, 4.165, 20.068], [4.088, 4.175, 22.212], [6.676, 2.426, 23.31], [5.204, 9.423, 21.921], [5.37, 0.859, 16.5], [1.119, 2.598, 18.076], [6.479, 4.061, 19.682], [8.416, 7.664, 19.868], [3.828, 4.116, 20.041], [6.106, 9.087, 18.217], [0.273, 7.672, 23.738], [4.983, 4.207, 18.242], [5.527, 0.675, 23.735], [9.339, 7.67, 22.21], [5.52, 4.175, 23.742], [7.849, 9.559, 19.433], [4.093, 0.677, 22.209], [2.712, 7.672, 23.68], [6.671, 5.924, 23.313], [5.209, 2.427, 21.92], [7.764, 2.45, 19.529], [5.201, 5.926, 21.927], [2.328, 9.381, 19.741], [2.682, 9.422, 21.725], [2.23, 5.978, 19.688], [10.359, 0.823, 17.938], [1.254, 4.209, 19.931], [1.424, 9.419, 23.305], [0.809, 6.047, 18.196], [7.934, 9.422, 21.726], [1.725, 6.186, 16.399], [0.27, 4.17, 23.739], [9.344, 0.671, 22.208], [6.674, 9.424, 23.307], [3.73, 0.708, 20.139], [0.863, 0.537, 16.289], [1.42, 5.919, 23.309], [7.386, 1.667, 15.63], [4.901, 0.51, 18.435], [3.806, 2.38, 18.116], [5.97, 6.153, 18.276], [2.059, 9.255, 15.002], [9.201, 3.454, 13.326], [0.75, 7.246, 15.142], [0.298, 4.396, 16.226], [1.18, 0.348, 10.566], [9.093, 2.462, 17.964], [6.541, 0.769, 19.575], [8.095, 1.59, 12.234], [0.181, 5.428, 13.611], [7.165, 9.746, 15.747], [8.317, 3.79, 15.742], [9.124, 2.496, 12.408], [6.391, 1.799, 16.508], [2.582, 4.946, 15.019], [2.228, 2.625, 16.015]]}, "structure_after_r2SCAN": {"cell_angstrom": [10.5, 10.5, 29.0], "elements": "O Si O O Si O O O O O O O Si Si O O Si Si O O Si O O O O O O Si Si O Si Si O Si Si Si O Si O O O Si Si O O O O O Si Si O O Si Si O O O O O O Si O O O O Si O O O O Si O O O O Hf O O Hf O O O O O O O Hf O O O O O O Hf O O O O Hf O O O Hf Hf O O Hf Hf O O O O O O O O Hf O Hf O Hf Hf O Hf O Hf O Hf O Hf Hf O Hf O O Hf O Hf Hf O O Hf O Hf O O Sr O O O Sr O O O Sr Sr Sr B B O Sr", "tags": "11101010001001110000010010011111101100010101111100010010000101001011001012222211221111222121212211221211112221111112122212222121211121212221121111111111111111111", "positions_angstrom": [[1.516, 2.849, 9.53], [3.725, 4.976, 14.507], [10.09, 2.244, 11.39], [10.174, 3.996, 5.257], [4.229, 0.926, 10.341], [6.128, 1.006, 5.735], [5.75, 1.527, 10.304], [4.032, 7.667, 8.358], [0.287, 7.834, 7.573], [8.171, 8.088, 7.923], [3.126, 1.123, 11.437], [9.475, 1.37, 5.648], [5.433, 10.312, 6.629], [3.113, 3.239, 9.187], [10.0, 8.541, 9.859], [9.447, 10.064, 11.596], [9.619, 8.668, 8.323], [2.504, 10.096, 6.891], [2.319, 4.42, 5.636], [2.261, 8.677, 6.089], [0.765, 8.012, 6.029], [6.969, 7.125, 10.002], [1.303, 0.606, 6.518], [10.314, 9.224, 5.418], [8.57, 7.679, 12.043], [5.412, 8.695, 6.312], [7.575, 3.194, 5.559], [2.052, 7.636, 11.879], [4.692, 7.763, 13.532], [3.647, 3.998, 10.504], [7.06, 7.97, 11.402], [8.077, 0.284, 11.131], [10.07, 4.39, 9.93], [4.936, 7.294, 7.054], [2.977, 4.568, 11.858], [0.53, 3.392, 10.723], [6.409, 2.52, 7.861], [6.594, 1.3, 8.923], [6.242, 6.45, 7.501], [3.717, 1.764, 8.953], [8.523, 5.543, 8.481], [10.035, 8.41, 11.545], [10.264, 0.127, 6.302], [6.975, 9.596, 11.224], [1.398, 4.024, 11.921], [2.776, 9.831, 17.638], [8.048, 0.939, 9.607], [3.188, 8.224, 12.989], [9.132, 2.937, 5.966], [0.816, 5.0, 5.889], [6.099, 10.469, 8.112], [2.433, 8.182, 10.378], [6.217, 2.586, 6.236], [9.75, 4.507, 8.355], [2.846, 6.142, 11.821], [9.269, 3.171, 7.57], [0.504, 5.069, 7.487], [4.152, 6.164, 6.178], [0.719, 6.55, 5.325], [4.47, 9.81, 10.063], [3.755, 4.588, 6.408], [3.782, 4.028, 13.15], [2.544, 9.824, 8.483], [3.454, 4.271, 7.972], [0.975, 9.057, 12.245], [7.463, 6.754, 8.494], [4.327, 4.284, 15.811], [5.808, 7.542, 12.306], [3.888, 0.28, 6.488], [4.923, 3.544, 5.91], [3.464, 8.787, 9.361], [9.679, 10.195, 7.765], [8.044, 10.202, 17.333], [1.86, 2.683, 21.289], [9.634, 2.675, 21.484], [3.264, 7.924, 21.779], [1.892, 0.926, 23.24], [7.144, 0.927, 23.24], [9.593, 4.518, 17.87], [4.61, 6.272, 14.183], [9.628, 6.171, 21.488], [7.138, 4.426, 23.255], [0.505, 8.066, 19.433], [7.835, 5.527, 17.349], [2.651, 5.866, 17.628], [2.6, 7.791, 16.048], [8.511, 4.422, 21.779], [1.888, 4.423, 23.25], [-0.547, 0.92, 23.299], [0.448, 0.747, 19.003], [1.851, 6.169, 21.292], [5.216, 8.775, 14.61], [7.101, 6.169, 21.294], [6.938, 6.034, 19.021], [7.111, 2.685, 21.294], [9.635, 9.67, 21.48], [8.296, 0.983, 19.6], [3.081, 7.877, 19.496], [0.602, 2.674, 22.871], [7.141, 7.922, 23.244], [5.563, 2.656, 17.387], [4.699, 7.929, 23.309], [3.866, 7.918, 17.595], [1.615, 2.713, 19.207], [0.486, 6.961, 11.632], [8.281, 4.414, 19.618], [3.264, 4.426, 21.779], [5.853, 2.677, 22.876], [4.38, 9.674, 21.487], [4.571, 1.014, 16.024], [0.297, 2.837, 17.643], [5.736, 4.3, 19.282], [7.663, 7.908, 19.464], [3.028, 4.34, 19.648], [5.331, 9.363, 17.948], [-0.551, 7.923, 23.304], [4.208, 4.432, 17.937], [4.704, 0.926, 23.302], [8.516, 7.92, 21.776], [4.697, 4.426, 23.308], [7.06, 9.801, 19.038], [3.27, 0.928, 21.775], [1.889, 7.922, 23.246], [5.848, 6.175, 22.879], [4.385, 2.678, 21.486], [6.979, 2.663, 19.11], [4.377, 6.177, 21.493], [1.592, 9.646, 19.282], [1.858, 9.673, 21.291], [1.439, 6.262, 19.262], [9.556, 1.089, 17.559], [0.469, 4.473, 19.476], [0.601, 9.67, 22.871], [0.056, 6.309, 17.731], [7.11, 9.673, 21.292], [1.105, 6.378, 16.017], [-0.553, 4.421, 23.305], [8.521, 0.922, 21.774], [5.851, 9.674, 22.873], [2.956, 0.952, 19.696], [0.042, 0.729, 15.892], [0.597, 6.17, 22.875], [6.469, 2.126, 15.184], [4.195, 0.798, 18.039], [2.967, 2.624, 17.692], [5.207, 6.403, 17.945], [1.523, 9.477, 14.753], [8.898, 3.517, 13.093], [0.179, 7.469, 14.736], [-0.342, 4.654, 15.763], [1.097, 0.282, 10.482], [8.281, 2.738, 17.489], [5.765, 0.981, 19.311], [7.957, 1.504, 12.209], [-0.377, 5.566, 13.324], [6.838, 10.241, 15.185], [7.552, 4.138, 15.325], [8.939, 2.474, 12.294], [5.512, 2.017, 16.103], [2.111, 5.152, 14.684], [1.431, 2.787, 15.602]]}, "run_times": ["melt and quench of 2 cells with the learned potential PET-MAD, 64 runs (161 atoms): 2,542 to 6,473 s each on 4 vCPUs (AMD EPYC, Intel Xeon).", "r²SCAN relaxation, 127 runs (161 atoms): 115 to 875 s each on 16 vCPUs (AMD EPYC, Intel Xeon).", "HSE06 single point, 4 runs (161 atoms): 391 to 465 s each on 16 vCPUs (AMD EPYC)."]}